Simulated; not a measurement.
{"formula": "ZrCuGaAl", "space_group": "Pmmm", "property": "orbital make-up of the electronic states", "method": {"name": "r²SCAN, with Löwdin's projections of the states", "program": "our DFT code", "known_error": "In our tests on 61 crystals, our DFT code and VASP agreed within 0.05 eV on a centre and 1 point on a share nine times in ten, but another choice of orbitals often changes a share by 10 to 60% of itself, and typically moves a centre by 0.1 eV, or by 0.3 for an early metal's d and 0.7 for a metal's p."}, "notes": ["Our DFT code projects the states on free atoms' orbitals, made orthogonal by Löwdin's method, and our own script averages over energy, so counts and shares are approximate.", "A shell's centre is the mean energy of the middle 80% of its filled states, over all its element's atoms, and its marks are the means around their 10% and 90% points. Its count includes its share of the bonds, so a formally empty shell has one too.", "Energies are from the Fermi level, and states are counted down to −12 eV, or −17 for Zr 4d, Ga 4s, Ga 4p and Al 3p. A shell may have gaps between its marks, so its centre is a mean and needn't be a level. Weight in a distant band can pull a mark far out, and the centre too.", "Densities of states are of both spins, and are converged to about 5%, except beside narrow peaks and in dips. Those at the Fermi level are averaged over about 0.1 eV, so beside a steep edge they take in its tail.", "The rest of the states lies in shells that aren't named, such as most elements' outer s, or in no orbital, as between the atoms. Most metals' empty p shells aren't projected on, so their neighbours' counts and shares take in part of that weight."], "values": {"filled_shells": {"Zr 4d": {"electrons_per_atom": 3.4, "centre_eV": -2.18, "lower_mark_eV": -5.6, "upper_mark_eV": -0.4}, "Cu 3d": {"electrons_per_atom": 9.7, "centre_eV": -3.04, "lower_mark_eV": -3.8, "upper_mark_eV": -2.0}, "Ga 4s": {"electrons_per_atom": 1.1, "centre_eV": -6.71, "lower_mark_eV": -9.0, "upper_mark_eV": -2.6}, "Ga 4p": {"electrons_per_atom": 2.3, "centre_eV": -3.14, "lower_mark_eV": -6.7, "upper_mark_eV": -0.8}, "Al 3p": {"electrons_per_atom": 2.1, "centre_eV": -3.32, "lower_mark_eV": -7.7, "upper_mark_eV": -0.8}}, "states_at_the_fermi_level_per_eV_per_atom": 0.33, "mean_states_per_eV_per_atom_in_ranges_from_the_fermi_level": {"−1.5 to 0 eV": 0.57, "−0.3 to 0 eV": 0.35, "0 to 0.3 eV": 0.32, "0 to 1.5 eV": 0.27}, "shares_at_the_fermi_level_percent": {"Zr 4d": 58, "Al 3p": 13, "Ga 4p": 12, "Cu 3d": 10, "Ga 4s": 1, "the rest": 7}, "states_at_the_fermi_level_per_eV_per_atom_of_its_element": {"Zr 4d": 0.76, "Cu 3d": 0.13, "Ga 4s": 0.009, "Ga 4p": 0.15, "Al 3p": 0.17}}, "structure": {"cell": {"a": 3.968, "b": 3.968, "c": 4.082}, "sites": [["Zr", "1a", 0, 0, 0], ["Cu", "1g", 0, 0.5, 0.5], ["Ga", "1f", 0.5, 0.5, 0], ["Al", "1d", 0.5, 0, 0.5]], "relaxed_in": "r²SCAN", "starting_structure": "a calculated one from the Alexandria database"}, "ground_state": {"method": "r²SCAN", "program": "our DFT code", "energy_above_hull_meV_per_atom": 64, "magnetic_order": "none"}, "notes_on_the_results": {"notes": ["Within 1.5 eV of the Fermi level the density of states, per eV and atom and averaged over about 0.1 eV, is highest (0.81) at −1.20 eV. Within 1.5 eV of the Fermi level it is lowest (0.19) at +1.15 eV."]}, "run_times": {"this_property": ["Our DFT code, r²SCAN single point with density of states (4 atoms, 9×9×9 k-mesh, 4,624-point k-mesh for the density of states): 28 s on 4 vCPUs (AMD EPYC)."]}}